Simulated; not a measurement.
{"formula": "Sr2Ag(BO3)2", "space_group": "C2/m", "property": "dielectric response", "method": {"name": "r²SCAN finite displacements for the vibrations and the Born charges, by forces and Berry phases, and HSE06 perturbation theory for the electronic permittivity, at 0 K, in its magnetic order and averaged over that order's domains", "program": "dft", "known_error": "In our tests of this method on magnetic insulators in which HSE06 gave a value, most of them with a U, the electronic permittivity was typically 5% from the measured one (12 crystals, whose mean errors reached 10%), and the static one typically 7% (15, many measured at room temperature, whose mean errors reached 21%), but no tested crystal had a moment on a 4d or 5d metal."}, "notes": ["Perturbation theory here doesn't take r²SCAN with spin, so the electronic permittivity is HSE06's, on the same structure.", "The indices and the reflectance, at normal incidence, hold well below the gap and above the vibrations, and the polarisability is by Clausius and Mossotti's relation. A single permittivity is a mean over directions, and the single index and the reflectance follow from the mean electronic permittivity. The principal indices are listed lowest first, and the birefringence is their spread.", "Tensors have x along a and y in the plane of a and b, and a Born tensor is that of the atom at its site's listed position, with a row for each direction of the field. An element's sites are numbered in the structure's order.", "The listed frequencies are harmonic, at Γ and transverse, with each degenerate set given once. Stability away from Γ wasn't calculated.", "The remaining notes are on the crystal's structure and ground state.", "r²SCAN can choose the wrong magnetic order, or give one to a crystal that really has none."], "caution": "Some of these results are doubtful; see the notes after them.", "structure": {"cell": {"a": 9.93, "b": 5.082, "c": 6.097, "beta": 115.68}, "sites": [["Ag", "2a", 0, 0, 0], ["Sr", "4i", 0.1996, 0, 0.7], ["B", "4i", 0.4793, 0, 0.2474], ["O", "4i", 0.3291, 0, 0.1569], ["O", "8j", 0.0641, 0.27, 0.2985]], "relaxed_in": "r²SCAN", "starting_structure": "a calculated one, made by putting other elements into a structure from the Materials Project or the Crystallography Open Database and relaxing it with the learned potential PET-OMat"}, "values": {"static_permittivity": 10.2, "electronic_permittivity": 4.08, "ionic_permittivity": 6.11, "refractive_index": 2.02, "principal_refractive_indices": [1.743, 1.888, 2.372], "birefringence": 0.63, "reflectance_below_the_gap": 0.114, "electronic_polarisability_Å3_per_formula_unit": 16.8, "static_permittivity_tensor": [[9.52, 0, -0.89], [0, 13.0, 0], [-0.89, 0, 8.04]], "electronic_permittivity_tensor": [[3.05, 0, -0.1], [0, 5.63, 0], [-0.1, 0, 3.55]], "born_charges_e": [{"site": "Ag", "mean": 1.7, "tensor": [[1.0, 0, -0.1], [0, 2.15, 0], [-0.25, 0, 1.95]]}, {"site": "Sr", "mean": 2.54, "tensor": [[2.54, 0, 0.06], [0, 2.34, 0], [0.12, 0, 2.75]]}, {"site": "B", "mean": 2.24, "tensor": [[2.5, 0, 0.74], [0, 3.77, 0], [-0.12, 0, 0.44]]}, {"site": "O1", "mean": -1.88, "tensor": [[-2.32, 0, -0.53], [0, -1.85, 0], [-0.08, 0, -1.47]]}, {"site": "O2", "mean": -1.88, "tensor": [[-1.61, 0.33, -0.11], [0.61, -2.67, -0.23], [0.11, 0.09, -1.35]]}], "infrared_active_frequencies_cm-1": [119, 121, 152, 156, 184, 228, 259, 336, 394, 575, 600, 712, 923, 1146, 1317], "permittivity_that_each_adds": [0.56, 0.13, 0.78, 1.01, 1.43, 0.42, 0.69, 0.16, 0.3, 0.02, 0.01, 0.08, 0.0, 0.38, 0.15], "other_optical_frequencies_cm-1": [117, 117, 127, 155, 176, 201, 249, 293, 326, 562, 576, 765, 921, 1143, 1341], "highest_polar_longitudinal_frequency_cm-1": 1415}, "ground_state": {"method": "r²SCAN", "program": "dft", "energy_above_hull_meV_per_atom": 13, "magnetic_order": "antiferromagnetic"}, "notes_on_the_results": {"notes": ["Of the 6.11 that the ions add to the mean permittivity, 1.43 comes from the vibration at 184 cm⁻¹ (kinetic energy 47% O, 30% Sr and 15% Ag), 1.01 from that at 156 cm⁻¹ (53% Sr, 28% Ag and 16% O) and 0.78 from that at 152 cm⁻¹ (90% O). The lowest vibration that adds 0.1 or more is at 119 cm⁻¹ (46% Sr, 42% Ag and 12% O), and adds 0.56. The polar vibrations' mean frequency, weighted by what each adds and taken over inverse squares, is 180 cm⁻¹.", "The lowest optical vibration's kinetic energy is 62% Sr and 31% O, and the highest one's 73% B and 27% O.", "Where the gap without exact exchange is narrow or closed, as it is here, HSE06's electronic permittivity can be far off.", "Whether it has a gap depends on its magnetic state, since it is a metal in at least one other that was tried.", "The structure's symmetry forbids piezoelectricity.", "For comparison, the crystal was relaxed again and calculated wholly in PBEsol, with a U of 5 eV on Ag. Its volume there is 1.0% smaller. Its gap on the k-mesh is then 0.53 eV. That gives a mean electronic permittivity of 12.44 and a static one of 19.2, with the lowest vibration at 110 cm⁻¹. That relaxation, and any run in PBEsol with phonons or Berry phases, count in this record's times, but not in its values.", "The remaining notes are on the crystal's structure and ground state.", "Without a U, the gap in r²SCAN of a compound with moments on an open d shell can be several times too narrow."]}, "run_times": {"this_property": ["r²SCAN finite-difference Γ-point phonons with their ground state (22 atoms, 144 k-points, spin-polarised): 27 min on 16 vCPUs (AMD EPYC).", "r²SCAN single point with Berry-phase polarisation, 34 runs (22 atoms, 210 k-points, spin-polarised): 27 s to 1.8 min each on 16 vCPUs, summing to 30 min.", "HSE06 single point (22 atoms, 36 k-points, spin-polarised): 59 s on 16 vCPUs (AMD EPYC).", "HSE06 DFPT permittivity and Born charges with their ground state (22 atoms, 36 k-points, further k-points of its own for the field's response, spin-polarised): 6.7 min on 32 vCPUs (Intel Xeon).", "PBEsol+U single point, 4 runs (22 atoms, spin-polarised): from 8 s (18 k-points, light settings) to 19 s (36 k-points) on 4 vCPUs (AMD EPYC), summing to 52 s.", "PBEsol+U single point, 2 runs (22 atoms, 144 k-points, spin-polarised): 17 to 19 s each on 16 vCPUs (AMD EPYC).", "PBEsol+U search for the lowest filling of the orbitals, 2 runs (22 atoms, 12 k-points, spin-polarised, light settings): 12 to 16 s each on 4 vCPUs (AMD EPYC).", "PBEsol+U relaxation (22 atoms, 72 k-points, spin-polarised, 7 steps): 19 s on 16 vCPUs (AMD EPYC).", "PBEsol+U single point with band energies, 3 runs (22 atoms, 144 k-points, spin-polarised): from 13 s (bands at 15 k-points) to 46 s (bands at 275 k-points) on 16 vCPUs (AMD EPYC), summing to 85 s.", "PBEsol+U DFPT Γ-point phonons, permittivity and Born charges with their ground state (22 atoms, 144 k-points, spin-polarised): 36 min on 32 vCPUs (AMD EPYC).", "Together these used 39 vCPU-hours."]}}